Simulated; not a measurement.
{"formula": "AsS", "space_group": "Pbcn", "property": "one free layer's structure and bands, and the energy to peel it off the crystal", "method": {"name": "r²SCAN+rVV10, with HSE06 for the gap that is marked so", "program": "dft", "known_error": "In our tests its exfoliation energies lay within the wide scatter of measurements for three crystals and 35% under the one measurement for a fourth, the gaps of 11 monolayers were on average a fifth narrower than tunnelling spectra give on a substrate (which itself narrows them), and the ionisation energies of three dichalcogenides were within 0.15 eV of the usual values on a substrate, so that with the narrow gaps their affinities came out 0.4 to 0.6 eV too large, while wide-gap BN's ionisation energy was 1.5 eV too small. Those tests were all without HSE06."}, "notes": ["The layer's values leave out spin–orbit coupling.", "The shortest contact between the crystal's layers is S–S.", "The layer was relaxed with about 14 Å of vacuum between its images, keeping its symmetry, and wasn't tested for distortions or unstable vibrations. Its cell is converged to about 0.3% by its stress, with any steps made between relaxations in fixed cells.", "The space group and the ground state are the bulk crystal's, as are the sizes of the errors in the later notes, though their warnings about the method hold for the layer too."], "caution": "Some of these results are doubtful; see the notes after them.", "structure": {"free_layer": {"layer_group_in_its_standard_setting": "p112/a", "cell": {"a": 7.393, "b": 19.014, "gamma": 90.22}, "columns": ["element", "x", "y", "height_Å"], "atoms": [["As", 0.3779, 0.7963, -1.621], ["As", 0.6221, 0.7037, -1.621], ["As", 0.1268, 0.7068, -1.452], ["As", 0.8732, 0.7932, -1.452], ["As", 0.1387, 0.4669, -1.068], ["As", 0.8613, 0.0331, -1.068], ["As", 0.3697, 0.0968, -0.794], ["As", 0.6303, 0.4032, -0.794], ["As", 0.3697, 0.5968, 0.794], ["As", 0.6303, 0.9032, 0.794], ["As", 0.1387, 0.9669, 1.068], ["As", 0.8613, 0.5331, 1.068], ["As", 0.1268, 0.2068, 1.452], ["As", 0.8732, 0.2932, 1.452], ["As", 0.3779, 0.2963, 1.621], ["As", 0.6221, 0.2037, 1.621], ["S", 0.3674, 0.5494, -1.265], ["S", 0.6326, 0.9506, -1.265], ["S", 0.1155, 0.9611, -1.159], ["S", 0.8845, 0.5389, -1.159], ["S", 0.1351, 0.1748, -0.702], ["S", 0.8649, 0.3252, -0.702], ["S", 0.381, 0.3339, -0.505], ["S", 0.619, 0.1661, -0.505], ["S", 0.381, 0.8339, 0.505], ["S", 0.619, 0.6661, 0.505], ["S", 0.1351, 0.6748, 0.702], ["S", 0.8649, 0.8252, 0.702], ["S", 0.1155, 0.4611, 1.159], ["S", 0.8845, 0.0389, 1.159], ["S", 0.3674, 0.0494, 1.265], ["S", 0.6326, 0.4506, 1.265]], "relaxed_in": "r²SCAN+rVV10"}, "bulk_crystal": {"cell": {"a": 7.481, "b": 10.343, "c": 18.463}, "sites": [["As", "8d", 0.1215, 0.1419, 0.202], ["As", "8d", 0.1283, 0.3723, 0.7936], ["As", "8d", 0.13, 0.0904, 0.9069], ["As", "8d", 0.1363, 0.393, 0.0338], ["S", "8d", 0.1124, 0.3903, 0.5431], ["S", "8d", 0.1161, 0.0672, 0.666], ["S", "8d", 0.1339, 0.1153, 0.4487], ["S", "8d", 0.1354, 0.4175, 0.3257]], "relaxed_in": "r²SCAN+rVV10", "starting_structure": "a calculated one from the Open Quantum Materials Database"}}, "values": {"exfoliation_energy_meV_per_Å2": 26.4, "exfoliation_energy_meV_per_atom": 114, "layer_band_gap_eV": 1.66, "layer_gap_is_direct": true, "layer_valence_top_at": "Γ", "layer_conduction_bottom_at": "Γ", "layer_band_gap_hse06_eV": 2.19, "layer_ionisation_energy_eV": 5.22, "layer_electron_affinity_eV": 3.56, "layer_magnetic_order": "none", "layer_thickness_between_outermost_nuclei_Å": 3.24, "layer_strain_when_freed_percent": {"least": -1.2, "greatest": 3.0}, "layer_spacing_in_the_crystal_Å": 5.17, "shortest_contact_between_layers_Å": 3.34}, "ground_state": {"method": "r²SCAN+rVV10", "program": "dft", "energy_above_hull_meV_per_atom": 24, "magnetic_order": "none"}, "notes_on_the_results": {"notes": ["Where the edges lie is less sure than the gap, since other valleys may come close.", "In HSE06, by the DFT code, at the same positions and without spin–orbit coupling, the layer's gap is 2.19 eV, direct or nearly so. The crystal's gap in HSE06 is 1.21 eV.", "The remaining notes are on the crystal's structure and ground state.", "The crystal lies 24 meV per atom above another structure of this formula, a measured one (COD 4102905) in space group P2_1/c, made of separate As₄S₄ molecules.", "At its size, the gap in r²SCAN+rVV10 is typically 20 to 40% too narrow, by our tests, and can be under half the real one."]}, "run_times": {"this_property": ["r²SCAN+rVV10 single point, 12 runs: from 18 s (32 atoms, 6 k-points, cell with vacuum) to 1.9 min (64 atoms, 40 k-points) on 16 vCPUs (AMD EPYC), summing to 15 min.", "r²SCAN+rVV10 relaxation in a fixed cell, 6 runs (32 atoms, 10 k-points, cell with vacuum): from 37 s (6 steps) to 62 s (8 steps) on 16 vCPUs (AMD EPYC), summing to 4.8 min.", "r²SCAN+rVV10 single point with band energies, 2 runs (32 atoms, 6 k-points, cell with vacuum): 27 s (bands at 17 k-points) and 31 s (bands at 10 k-points) on 16 vCPUs (AMD EPYC).", "HSE06 single point with band energies, 2 runs (bands at 1 k-point): 47 s (32 atoms, 3 k-points, cell with vacuum) and 48 s (64 atoms, 4 k-points) on 32 vCPUs (AMD EPYC).", "Together these used 6.4 vCPU-hours."]}}